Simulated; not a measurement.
{"formula": "PrAuIn", "space_group": "P-62m", "property": "Mössbauer parameters", "of": {"nucleus": "197Au"}, "method": {"name": "r²SCAN", "program": "our DFT code", "known_error": "Those of linear gold(I) were 11 to 38% too small, and those of square-planar gold(III) up to 1.9 mm/s off, most of all where the measured one is near zero."}, "notes": ["Spin–orbit coupling is left out, which can move the gradients at and beside Au and In. In our tests it moved some heavy elements' by next to nothing, and Bi's in Bi₂Se₃ by over half.", "The line was fitted to shifts from −1.47 to +2.45 mm/s, so one outside that range may be further off.", "The remaining notes are on the crystal's structure and ground state.", "Pr is calculated as trivalent, with its 4f electrons held in the core, so their moment and levels are left out. Its PAW file is pslibrary's, regenerated with an added f projector that was set by agreement with VASP.", "The ground state's values with spin–orbit coupling are our DFT code's without it, plus the changes that VASP finds in r²SCAN, since our DFT code can't add it with our PAW files that hold 4f electrons in the core."], "caution": "Some of these results are doubtful; see the notes after them.", "values": {"sites": {"Au1": {"isomer_shift_mm_per_s": null, "quadrupole_splitting_mm_per_s": 0.06, "Vzz_1e21_V_per_m2": 0.6, "asymmetry": 0, "Vzz_axis": "along c"}, "Au2": {"isomer_shift_mm_per_s": null, "quadrupole_splitting_mm_per_s": 2.65, "Vzz_1e21_V_per_m2": 25.0, "asymmetry": 0, "Vzz_axis": "along c"}}}, "structure": {"cell": {"a": 7.801, "c": 4.226}, "sites": [["Pr", "3f", 0.411, 0, 0], ["Au", "1a", 0, 0, 0], ["Au", "2d", "1/3", "2/3", 0.5], ["In", "3g", 0.7503, 0, 0.5]], "relaxed_in": "r²SCAN", "starting_structure": "a measured one from the Crystallography Open Database"}, "ground_state": {"method": "r²SCAN", "program": "our DFT code", "energy_above_hull_meV_per_atom": 0, "magnetic_order_without_4f_moments": "none"}, "notes_on_the_results": {"notes": ["The parameters are for atoms at rest. Velocities are for the γ ray of 77.3 keV. The splitting has the sign of eQVzz, for the ground level's tabulated quadrupole moment Q of +547 mb (Stone, IAEA, INDC(NDS)-0833, 2021). A site's number counts its element's sites in the structure's order.", "At Au1 the isomer shift comes out as +4.01 mm/s.", "At Au1, a coarser mesh of k-points changes the quadrupole splitting by 0.01 mm/s.", "At Au2 the isomer shift comes out as +5.36 mm/s.", "By Löwdin's projections in our DFT code, Au1's d orbitals hold 9.56 electrons, and dxy + dx²−y² − (dxz + dyz)/2 − dz² is +0.02, with z along the axis of Vzz; Au2's d orbitals hold 9.57 electrons, and dxy + dx²−y² − (dxz + dyz)/2 − dz² is 0.00, with z along the axis of Vzz. These counts move charge from anions to cations, so they compare only between sites with like neighbours, and to about 0.03 electron. A positive imbalance makes Vzz more positive, but uneven p orbitals, which aren't counted, often outweigh it.", "The isomer shift is against a source in Pt, from the density at the nucleus by a straight line that is fitted to the measured shifts of 12 sites. It misses those by nearly a fifth of their range, so the shift isn't given as a value. Any hyperfine field from the 4f moments of Pr is left out.", "The remaining notes are on the crystal's structure and ground state.", "Learned potentials relaxed some other structures of this formula and put them higher, and DFT didn't calculate them, so one may still be lower."]}, "run_times": {"this_property": ["Our DFT code, r²SCAN single point with electric field gradients (9 atoms, 2,299 k-points): 2.3 min on 4 vCPUs (Intel Xeon).", "Our DFT code, r²SCAN single point with electric field gradients on a coarser k-mesh as a check (9 atoms, 960 k-points): 61 s on 4 vCPUs (Intel Xeon).", "Our DFT code, r²SCAN single point (9 atoms, 588 k-points): 50 s on 4 vCPUs (AMD EPYC).", "Together these used 17 vCPU-minutes."]}}